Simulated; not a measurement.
{"subject": "Segregation of Ti in place of Rh to the Σ5 (310)[001] symmetric tilt boundary of RhAl (CsCl type)", "series": ["Guests in place of Rh at the Σ5 (310)[001] symmetric tilt boundary of RhAl (CsCl type), in which the guest changes", "Ti in place of Rh at the grain boundaries of RhAl (CsCl type), in which the boundary changes"], "method": "Plane-wave PAW r²SCAN, at a cutoff of 450 eV, with no spin–orbit coupling, zero-point energy or entropy. The periodic cell has 156 sites and one guest for every 0.84 nm² of the boundary, 8.9 Å from its images. Its size is fixed, and its second boundary, whose atoms are held, is 12.7 Å away. The learned potential PET-MAD proposed forms at the boundary from 34 starts. r²SCAN relaxed 4 of those forms, mostly the likeliest to be lowest. The perfect crystal, in a cell of 128 sites, was searched likewise. Throughout, the perfect crystal included, the guest replaces one Rh atom. It may prefer another sort of site, which isn't compared here. A guest beside a vacancy wasn't tried, and a large one may lie lower there. Relaxations ran to 0.015 eV/Å, looser than the program's default, on 5 k-points with a Gaussian smearing of 0.25 eV. Each energy is a single point on 27 k-points, at a smearing of 0.15 eV, with a search for lower electronic states, extrapolated to no smearing. In those the program solves a few k-points and interpolates to the rest, which isn't its default, and the search's trials take a coarser mesh. The other cells' meshes are about as dense. The other methods are such single points on r²SCAN's lowest structures, scaled to their own volume of RhAl: PBEsol (360 eV, lengths × 0.9977) and RPBE (360 eV, lengths × 1.0142). Neighbours are an element's atoms up to 1.25 times as far as its nearest. A Bader charge is left out where the program warned that the basins are ill-defined. A segregation energy is a form's energy less that of the guest's lowest form in the perfect crystal, so a negative one means that the boundary binds it. Whether the guest would dissolve or precipitate isn't tested.", "known_errors": "In our tests on 6 cases in conducting compounds, twice the area moved the lowest segregation energy by 0.03 eV on average (3% of the mean size, and at most 0.05 eV), and the change in the work of separation by 0.02 eV on average (2% of the mean size, and at most 0.03 eV). Harder searches on other potentials found a form over 0.05 eV lower, in the bulk or at the boundary, in 1 of 20 random cases, and on the faces in 1 of 20. The wider cells were of NiAl, RuAl and TiN, the searches were in those, ZrN and TaN, and neither had a silicide or an antisite.", "lab_check": "Too few measurements could be compared to pass or fail our segregation energies in conducting compounds. Against the only one, a loosely measured free energy in NiAl, r²SCAN bound the guest too strongly, by 438% of the measured size.", "clean_boundary": {"method": "r²SCAN", "crystal": "CsCl type", "sigma": 5, "disorientation_deg": 36.87, "energy_J_m2": 1.503, "excess_volume_A": 0.47, "work_of_separation_J_m2": 3.5, "roomiest_hole_radius_A": 2.24, "roomiest_hole_radius_in_the_bulk_A": 1.67, "repeat_in_coincidence_cells": 1, "found_by": "A search of 1,000 trials on interatomic potentials, ranked by the learned PET-MAD, varied the grains' slide, the boundary's number of atoms and its repeat, at the crystal's composition. r²SCAN relaxed the lowest candidates, and this is the lowest of those that ended soundly, or the simplest that ties with it."}, "in_the_perfect_crystal": [{"form": "in place of Rh", "r²SCAN": {"site_without_the_guest": {"neighbours": "8 Al at a mean 2.58 Å and 6 Rh at a mean 2.98 Å", "Voronoi_volume_A3": 13.2}, "guest_to_neighbours_A": {"Al": [2.63, 2.63, 2.64, 2.64, 2.64, 2.64, 2.64, 2.64], "Rh": [2.98, 2.98, 2.98, 2.98, 2.98, 2.98]}, "guest_Voronoi_volume_A3": 13.9, "largest_move_of_the_host_A": 0.06, "guest_Bader_charge_e": 0.84, "guest_Hirshfeld_moment_muB": 1.33}, "PBEsol": {"guest_Hirshfeld_moment_muB": 1.0}, "RPBE": {"guest_Hirshfeld_moment_muB": 1.11}}], "at_the_boundary": [{"form": "in place of Rh, on the plane (the roomiest site)", "such_places_per_nm2": 3.56, "r²SCAN": {"site_without_the_guest": {"neighbours": "8 Al at a mean 2.66 Å and 6 Rh at a mean 3.14 Å", "Voronoi_volume_A3": 15.0}, "guest_off_that_site_A": 0.45, "guest_to_neighbours_A": {"Al": [2.71, 2.71, 2.72, 2.72, 2.9, 2.9, 2.9, 2.91], "Rh": [2.81, 2.81, 2.98, 2.98, 3.32, 3.32]}, "guest_Voronoi_volume_A3": 16.3, "largest_move_of_the_host_A": 0.2, "guest_Hirshfeld_moment_muB": 0.75, "segregation_energy_eV": -1.47}, "PBEsol": {"guest_Hirshfeld_moment_muB": 0.0}, "RPBE": {"guest_Hirshfeld_moment_muB": 0.43}}, {"form": "in place of Rh, 1.3 Å from the plane", "such_places_per_nm2": 7.13, "r²SCAN": {"site_without_the_guest": {"neighbours": "6 Al at a mean 2.56 Å and 5 Rh at a mean 2.87 Å", "Voronoi_volume_A3": 14.3}, "guest_off_that_site_A": 0.37, "guest_to_neighbours_A": {"Rh": [2.27], "Al": [2.71, 2.71, 2.81, 2.81, 2.83, 2.84]}, "guest_Voronoi_volume_A3": 15.9, "largest_move_of_the_host_A": 0.21, "guest_Hirshfeld_moment_muB": 0.0, "segregation_energy_eV": -1.35}}, {"form": "in place of Rh, 2.1 Å from the plane", "such_places_per_nm2": 7.13, "r²SCAN": {"site_without_the_guest": {"neighbours": "8 Al at a mean 2.61 Å and 5 Rh at a mean 2.98 Å", "Voronoi_volume_A3": 13.9}, "guest_to_neighbours_A": {"Rh": [2.46, 2.95, 2.96], "Al": [2.72, 2.72, 2.72, 2.72, 2.77, 2.77, 2.8, 2.8]}, "guest_Voronoi_volume_A3": 15.4, "largest_move_of_the_host_A": 0.27, "guest_Hirshfeld_moment_muB": 0.45, "segregation_energy_eV": -0.52}}, {"form": "in place of Rh, 3.1 Å from the plane (the tightest site)", "such_places_per_nm2": 7.13, "r²SCAN": {"site_without_the_guest": {"neighbours": "8 Al at a mean 2.58 Å and 6 Rh at a mean 3.01 Å", "Voronoi_volume_A3": 13.3}, "guest_to_neighbours_A": {"Rh": [2.61, 2.95, 2.96, 3.0, 3.17, 3.17], "Al": [2.62, 2.62, 2.64, 2.64, 2.71, 2.71, 2.77, 2.78]}, "guest_Voronoi_volume_A3": 14.2, "largest_move_of_the_host_A": 0.22, "guest_Hirshfeld_moment_muB": 0.73, "segregation_energy_eV": -0.12}}], "lowest_form": {"segregation_energy_eV": {"r²SCAN": -1.47, "PBEsol": -1.48, "RPBE": -1.36}, "agreement": "The methods agree on the sign. In r²SCAN, PBEsol and RPBE the boundary binds the guest. They span 0.12 eV, or 8% of the largest."}, "cohesion": {"method": "The cell is parted at a weak cut, though not the weakest, by 13 Å of vacuum, with a dipole correction, and relaxed. The change in the work of separation is the guest's energy on the faces less that in its lowest form at the boundary (Rice and Wang's measure), so a positive one strengthens it and a negative one embrittles it. This is ideal brittle parting, with no plasticity, and it matters only as far as the guest gathers there. r²SCAN relaxed 3 of the potential's forms on the faces.", "lab_check": "Too few measurements could be compared to pass or fail our changes to cohesion in conducting compounds. r²SCAN had the right sign for 0 of 2 guests that mechanical tests find to strengthen NiAl's boundaries, or for 2 of 2 with the guest left where the cut finds it. No other compound was checked.", "with_the_guest_in_its_lowest_form_on_or_just_under_either_face": {"form": "0.8 Å beneath the outermost plane of a face that ends in Al, though open to the vacuum, with one Rh site left empty on the other face", "r²SCAN": {"site_without_the_guest": {"neighbours": "6 Al at a mean 2.50 Å and 4 Rh at a mean 2.96 Å"}, "guest_to_neighbours_A": {"Rh": [2.45, 2.46, 2.47, 2.47], "Al": [2.9, 2.98, 3.1]}, "largest_move_of_the_host_A": 0.11, "guest_Bader_charge_e": 1.35, "guest_Hirshfeld_moment_muB": 0.0, "change_in_work_function_eV": -0.43, "segregation_energy_eV": -1.57}, "PBEsol": {"guest_Hirshfeld_moment_muB": 0.0}, "RPBE": {"guest_Hirshfeld_moment_muB": 0.0}, "change_in_work_of_separation_eV_per_guest": {"r²SCAN": -0.1, "PBEsol": -0.24, "RPBE": 0.05}, "at_this_coverage": {"r²SCAN": {"J_m2": -0.02, "percent_of_the_clean_work": -0.5}}, "agreement": "In r²SCAN and PBEsol it lowers the work of this parting, which may not be the easiest. In RPBE the value is within 0.05 eV of zero. They span 0.29 eV, or 121% of the largest."}, "with_the_guest_left_where_that_cut_finds_it": "the same form"}, "structure": {"about": "The lowest form at the boundary, relaxed in r²SCAN, in Å, from the guest outwards. The boundary is normal to z.", "cell": [[8.936, 0.0, 0.0], [0.0, 9.419, 0.0], [0.0, 0.0, 25.427]], "atoms": "Ti 0.00 0.00 0.00; Al -1.55 0.67 2.12; Al 1.56 0.67 -2.12; Al -1.56 0.67 -2.12; Al 1.56 0.67 2.12; Rh 0.00 2.48 1.32; Rh 0.00 2.48 -1.32; Al -1.47 -2.14 1.30; Al 1.47 -2.14 -1.30; Al 1.47 -2.14 1.30; Al -1.47 -2.14 -1.30; Rh 2.95 -0.43 0.00; Rh -2.95 -0.43 0.00; Rh 0.00 -1.20 3.10; Rh 0.00 -1.20 -3.10; Rh -2.97 2.57 1.29; Rh 2.97 2.57 -1.29; Rh 2.97 2.57 1.29; Rh -2.98 2.57 -1.29; Rh 0.00 1.57 4.07; Rh 0.00 1.57 -4.07; Rh -2.99 -1.22 3.09; Rh 2.99 -1.22 3.09; Rh 2.99 -1.22 -3.09; Rh -2.99 -1.22 -3.09; Rh 0.00 -4.05 2.07; Rh 0.00 -4.05 -2.07; Al 1.44 4.36 0.00; Al -1.44 4.36 0.00; Al -1.48 3.47 3.05; Al 1.48 3.47 3.05; Al 1.48 3.47 -3.05; Al -1.48 3.47 -3.05; Al 4.47 0.65 -1.93; Al -4.47 0.65 1.93; Al 4.47 -2.15 -1.30; Al -4.47 -2.15 1.30; Al -1.49 -0.30 4.97; Al 1.49 -0.30 4.97; Al 1.49 -0.30 -4.97; Al -1.49 -0.30 -4.97; Rh -2.99 1.56 4.05; Rh 2.99 1.56 -4.06; Rh 2.99 1.56 4.05; Rh -2.99 1.56 -4.06; Al -1.48 -3.15 3.97; Al 1.48 -3.15 3.97; Al 1.48 -3.16 -3.97; Al -1.49 -3.16 -3.97; Rh -2.97 -4.06 2.07; Rh 2.97 -4.06 -2.07; Rh 2.98 -4.06 2.07; Rh -2.98 -4.06 -2.07; Al 4.47 4.40 0.00; Rh 0.00 -2.21 5.88; Rh 0.00 -2.21 -5.88; Al -4.47 3.46 3.05; Al 4.47 3.46 -3.05; Al -1.49 2.50 5.90; Al 1.49 2.50 5.90; Al 1.49 2.50 -5.90; Al -1.49 2.50 -5.90; Rh 0.00 4.39 4.97; Rh 0.00 4.39 -4.97; Al -4.47 -0.30 4.97; Al 4.47 -0.31 -4.97; Al -4.47 -3.17 3.97; Al 4.47 -3.17 -3.97; Rh 0.00 0.60 6.87; Rh 0.00 0.60 -6.87; Rh -2.98 -2.21 5.87; Rh 2.98 -2.21 5.87; Rh 2.98 -2.21 -5.87; Rh -2.98 -2.21 -5.87; Rh -2.98 4.39 4.96; Rh 2.98 4.39 -4.96; Rh 2.98 4.39 4.96; Rh -2.98 4.39 -4.96; Rh -2.98 0.60 6.87; Rh 2.98 0.60 6.87; Rh 2.98 0.60 -6.87; Rh -2.98 0.60 -6.87; Al -4.47 2.50 5.91; Al 4.47 2.50 -5.91; Al -1.49 -1.31 7.77; Al 1.49 -1.31 7.77; Al 1.49 -1.31 -7.78; Al -1.49 -1.31 -7.78; Al -1.49 -4.09 6.85; Al 1.49 -4.09 6.85; Al 1.49 -4.09 -6.85; Al -1.49 -4.09 -6.85; Rh 0.00 3.43 7.77; Rh 0.00 3.43 -7.77; Rh -2.98 3.43 7.77; Rh 2.98 3.43 7.77; Rh 2.98 3.43 -7.77; Rh -2.98 3.43 -7.77; Al -1.49 1.55 8.75; Al 1.49 1.55 8.75; Al -1.49 1.55 -8.76; Al 1.49 1.55 -8.76; Al 4.47 -1.31 7.77; Al 4.47 -1.31 -7.77; Al -4.47 -4.09 6.85; Al 4.47 -4.09 -6.85; Rh 0.00 -3.16 8.70; Rh 0.00 -3.16 -8.70; Rh 0.00 -0.41 9.66; Rh 0.00 -0.41 -9.66; Rh -2.98 -3.16 8.70; Rh 2.98 -3.16 8.70; Rh 2.98 -3.16 -8.70; Rh -2.98 -3.16 -8.70; Al 4.47 1.55 8.75; Al 4.47 1.55 -8.76; Rh -2.98 -0.41 9.66; Rh 2.98 -0.41 9.66; Rh 2.98 -0.41 -9.66; Rh -2.98 -0.41 -9.66; Al -1.49 4.36 9.66; Al 1.49 4.36 9.66; Al -1.49 4.36 -9.67; Al 1.49 4.36 -9.67; Rh 0.00 2.45 10.64; Rh 0.00 2.45 -10.64; Al 1.49 -2.27 10.77; Al -1.49 -2.27 10.77; Al 1.49 -2.27 -10.78; Al -1.49 -2.27 -10.78; Rh 2.98 2.45 10.64; Rh -2.98 2.45 10.64; Rh 2.98 2.45 -10.64; Rh -2.98 2.45 -10.64; Al 4.47 4.36 9.66; Al 4.47 4.36 -9.67; Al 1.49 0.56 11.41; Al -1.49 0.56 11.41; Al 1.49 0.56 -11.41; Al -1.49 0.56 -11.41; Al 4.47 -2.27 10.77; Al 4.47 -2.27 -10.78; Rh 0.00 -4.18 11.42; Rh 0.00 -4.18 -11.42; Al 4.47 0.56 11.41; Al 4.47 0.56 -11.41; Rh 2.98 -4.18 11.42; Rh -2.98 -4.18 11.42; Rh 2.98 -4.18 -11.42; Rh -2.98 -4.18 -11.42; Rh 0.00 -1.15 12.71; Rh 2.98 -1.15 12.71; Rh -2.98 -1.15 12.71; Al 1.49 3.41 12.71; Al -1.49 3.41 12.71; Al 4.47 3.41 12.71"}, "run_times": ["relaxations with the learned potential PET-MAD, which propose the guest's sites, 3 runs (128 to 156 atoms): 33 to 158 s each on 16 vCPUs (AMD EPYC, Intel Xeon).", "r²SCAN relaxation, 9 runs (128 to 156 atoms): 104 to 995 s each on 8 vCPUs (AMD EPYC, Intel Xeon).", "r²SCAN single point, with a search for lower electronic states, in the DFT code, 4 runs (128 to 156 atoms): 30 to 57 s each on one H100.", "r²SCAN single point, with a search for lower electronic states, in the DFT code, 7 runs (128 to 156 atoms): 507 to 1,734 s each on 16 vCPUs (AMD EPYC, Intel Xeon).", "PBEsol stresses of the perfect crystal, for its lattice, in the DFT code (2 atoms): 10 s on 16 vCPUs (AMD EPYC).", "PBEsol single point, with a search for lower electronic states, in the DFT code (128 atoms): 231 s on 16 vCPUs (Intel Xeon).", "PBEsol single point, with a search for lower electronic states, in the DFT code, 3 runs (128 to 156 atoms): 21 to 33 s each on one H100.", "RPBE stresses of the perfect crystal, for its lattice, in the DFT code (2 atoms): 8 s on 16 vCPUs (AMD EPYC).", "RPBE single point, with a search for lower electronic states, in the DFT code (128 atoms): 187 s on 16 vCPUs (Intel Xeon).", "RPBE single point, with a search for lower electronic states, in the DFT code, 3 runs (128 to 156 atoms): 17 to 36 s each on one H200.", "r²SCAN relaxation, 2 runs (156 atoms): 335 to 855 s each on 16 vCPUs (Intel Xeon).", "PBEsol single point, with a search for lower electronic states, in the DFT code, 2 runs (156 atoms): 23 to 37 s each on one H200.", "RPBE single point, with a search for lower electronic states, in the DFT code, 2 runs (156 atoms): 22 to 50 s each on one H100.", "r²SCAN relaxation (156 atoms): 18 s on one H200.", "r²SCAN relaxation, 4 runs (156 atoms): 14 to 25 s each on one H100.", "r²SCAN single point, with a search for lower electronic states, in the DFT code (156 atoms): 58 s on one H200."]}